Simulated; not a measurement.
{"material": "amorphous Si₅₅Ge₁₉Nb₁₅Ga₁₁ oxide", "family": "optical oxide films and glasses", "design": {"base": "Si", "second": "Ge", "second_percent": 19, "third": "Nb", "third_percent": 15, "fourth": "Ga", "fourth_percent": 11}, "nominal_atomic_percent": {"Ga": 3.64, "Ge": 6.29, "Nb": 4.97, "O": 66.89, "Si": 18.21}, "method": "The learned potential PET-MAD-S 1.6 cooled 6 melts of about 98 atoms (starting temperature 3600 to 4300 K) at 80 to 95 K/ps, with its pressure corrected to DFT's, to 45% of their starting temperature, and then to 300 K in a few ps. r²SCAN+rVV10 then relaxed each glass's atoms and volume at 0 K. Springs kept the hot anions from pairing. So fast a quench leaves more disorder than a real glass has, and the composition may really crystallise or unmix. VASP then calculated the cells in r²SCAN+rVV10 at one k-point, without spin. A cell counts as relaxed if no force is over 0.15 eV/Å. A learned potential proposes how the ions follow a strain or a field, and directions in which it slides are pinned. That can leave one cell's modulus a fifth too high. The moduli are Voigt's averages, an upper bound. Neighbours are counted within 1.32 times the cation's usual distance to its three nearest anions, and their means are over the cations. The mean bond length averages each kind of bond's median. The formation energy is from the elements' crystals and molecules, whose runs had their own cutoff and k-meshes, with no correction. The electrons' responses are plain r²SCAN's. The spectrum is of independent electrons on a finer mesh, with the empty bands raised by HSE06's shift. Tauc's line is fitted where α is 30,000 to 200,000 per cm, and no gap is given where it ends well below the cells' lowest transitions. The index is at 633 nm, from ε∞ in a finite field, with that spectrum's dispersion.", "check_against_measurements": {"summary": "Against measurements on dense films and bulk glasses of oxides and oxynitrides, this method's mean error, and its root-mean-square error in a change, were: density 1% low and 5% (45 cases); Young's modulus 18% low and 21% (29 cases); index 1% high and 3% (34 cases); dielectric constant κ 3% low and 37% (76 cases); Tauc gap 13% low and 23% (31 cases, and 1 with no value). Over amorphous materials of all sorts, they were 1% high and 2% for 50 bond lengths, and 1% high and 13% for 53 coordination numbers. No formation energy or thermal conductivity was compared.", "properties": {"density": {"bar": "met", "least_change_taken_as_resolved": "12%"}, "Young's modulus": {"bar": "missed, with an error in a change of 21% (23% among films), against a bar of 11% and 64% for predicting no change", "least_change_taken_as_resolved": "26%"}, "refractive index": {"bar": "missed, with an error in a change of 4.1% among films, against a bar of 3.5% and 19% for predicting no change", "least_change_taken_as_resolved": "7%"}, "dielectric constant κ": {"bar": "missed, with an error in a change of 37% (45% among films), against a bar of 15% and 90% for predicting no change", "least_change_taken_as_resolved": "57%"}, "Tauc gap": {"bar": "missed, with an error in a change of 23%, against a bar of 9% and 39% for predicting no change", "least_change_taken_as_resolved": "26%"}, "mean bond length": {"bar": "missed, with an error in a change of 2.7% among films, against a bar of 2% and 22% for predicting no change", "least_change_taken_as_resolved": "4%"}, "mean coordination number": {"bar": "missed, with an error in a change of 13% (15% among films), against a bar of 10% and 69% for predicting no change", "least_change_taken_as_resolved": "17%"}}}, "density_g_per_cm3": {"mean": 3.01, "standard_error": 0.029, "cells": 6}, "youngs_modulus_gpa": {"mean": 55.889, "standard_error": 1.847, "cells": 6}, "refractive_index": {"mean": 1.608, "standard_error": 0.005, "cells": 4}, "static_dielectric_constant": {"mean": 5.606, "standard_error": 0.096, "cells": 4}, "tauc_gap_ev": {"mean": 5.143, "standard_error": 0.071, "cells": 4}, "mean_coordination": {"mean": 4.169, "standard_error": 0.019, "cells": 6}, "mean_bond_length_angstrom": {"mean": 1.721, "standard_error": 0.004, "cells": 6}, "formation_energy_ev_per_atom": {"mean": -2.599, "standard_error": 0.009, "cells": 6}, "reuss_lower_bound_on_youngs_modulus_gpa": 48.336, "neighbours": {"Ga": {"O": {"number": 4.0, "median_distance_angstrom": 1.832}}, "Ge": {"O": {"number": 4.054, "median_distance_angstrom": 1.75}}, "Nb": {"O": {"number": 5.069, "median_distance_angstrom": 1.917}}, "O": {"Ga": {"number": 0.213, "median_distance_angstrom": 1.832}, "Ge": {"number": 0.381, "median_distance_angstrom": 1.75}, "Nb": {"number": 0.373, "median_distance_angstrom": 1.917}, "Si": {"number": 1.096, "median_distance_angstrom": 1.622}}, "Si": {"O": {"number": 4.0, "median_distance_angstrom": 1.622}}}, "spectrum": {"note": "Near and below the gap it includes the defect states that so fast a quench leaves.", "photon_energy_ev": [4.1, 4.6, 5.1, 5.6, 6.1, 6.6, 7.1, 7.6, 8.1], "epsilon_2": [0.0, 0.003, 0.028, 0.203, 0.778, 1.376, 1.315, 1.347, 1.497]}, "notes_on_the_results": {"remarks": ["HSE06's highest filled and lowest empty levels at Γ, which may be a defect's, lie 4.99, 4.51, 4.95, 4.91 eV apart in the cells. It puts the six levels on each side of the gap 1.21 eV further apart, on average, than r²SCAN does.", "Tauc's line is fitted to the cells' mean r²SCAN spectrum of independent electrons, raised by that much, where α is 30,000 to 200,000 cm⁻¹. α first reaches 10,000 cm⁻¹ at 5.30 eV and 100,000 cm⁻¹ at 6.00 eV.", "The cells' own indices are 1.593, 1.610, 1.612, 1.618, and those cells' mean density is 2.989 g/cm³."]}, "run_times": ["melt and quench on the learned potential PET-MAD-S 1.6 (with VASP's single points, to correct its pressure), 6 runs (96 to 103 atoms): 5,568 to 6,860 s each on 4 vCPUs (AMD EPYC).", "r²SCAN+rVV10 relaxation in VASP, 6 runs (96 to 103 atoms): 470 to 1,512 s each on 16 vCPUs (AMD EPYC, Intel Xeon).", "r²SCAN response to a field in VASP, 4 runs (97 to 103 atoms): 1,507 to 3,662 s each on 16 vCPUs (AMD EPYC, Intel Xeon).", "r²SCAN response to a field in VASP (again, by damped steps, as the Born charges had missed their sum rule), 3 runs (97 to 99 atoms): 2,637 to 4,235 s each on 16 vCPUs (AMD EPYC).", "r²SCAN+rVV10 force constants in VASP, 4 runs (97 to 103 atoms): 986 to 1,638 s each on 16 vCPUs (AMD EPYC).", "r²SCAN+rVV10 elastic constants in VASP, 6 runs (96 to 103 atoms): 1,641 to 2,510 s each on 16 vCPUs (AMD EPYC, Intel Xeon).", "HSE06 levels in VASP, 4 runs (97 to 103 atoms): 176 to 375 s each on 16 vCPUs (AMD EPYC, Intel Xeon).", "r²SCAN optical spectrum in VASP, 4 runs (97 to 103 atoms): 704 to 1,586 s each on 16 vCPUs (AMD EPYC, Intel Xeon)."]}